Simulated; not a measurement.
{"series": "The residual resistivity of Mo (bcc) with Rh on sites of Mo", "what_changes": "their number", "about": "These values are gathered from the members' own records, and the series may have further members that aren't given here. A pair of members is compared in the methods that have both. The methods disagree on it if two put it in opposite orders, each by more than any stated margin, and it's otherwise too close to tell if one is within that margin. Signs are counted likewise. A percentage is null where the mean size is within the margin. Agreement between methods doesn't show that they're right.", "quantities": [{"quantity": "the residual resistivity, in µΩ·cm", "methods_and_checks": ["The Kubo–Greenwood formula on plane-wave DFT in VASP, with our own extrapolation from an added scattering rate η to none, in three random supercells of about 200 sites, with their atoms at rest after relaxations by a learned potential and then PBEsol. The cells' scatter leaves a value unsure by several per cent or more, in all the methods alike, so close members' order is unsure. We didn't calculate whether a crystal would hold so much disorder. We compared about 680 of our results with about 3 defects for each 100 sites, in PBEsol, with the dilute limit by another method and program, which they needn't match exactly. In hosts with ample carriers, about 530 defects with no spin gave a median of 0.99 times that limit, with four fifths between 0.78 and 1.22 times, and all between 0.3 and 2.5. Another 70 weak scatterers, whose limit is under 5 µΩ·cm, gave 0.8 to 2.3 times, and 34 that were run with spin 0.2 to 1.9. In semimetals and other hosts with few carriers, 46 gave 0.1 to 3.3 times. That leaves out the cases that we call unresolved and ten whose guests lay in another place, and no larger amount was compared. The functionals share these errors, so their spread is no bound on them. This method narrowly passed its lab check on crystals. r²SCAN (or PBEsol, for three with moments) was off by a factor of 1.32 on average, where our limit for passing is 1.35, against the measured residual resistivities of 21 crystals with 2 to 26% of vacancies or solutes. It gave 0.6 to 1.3 times the measured value, but 3.5 times for one nitride whose perfect crystal is unstable. It put in the right order all ten pairs that differ only in amount, and whose measured values differ by over 20%. None had interstitials or exchanged atoms, and none was of NiAl, TiN, Ru, Mo, Rh or Ir."], "members": [{"member": "3.0 for each 100 of all its sites", "r²SCAN": 15.3, "PBEsol": 15.5, "LDA": 15.6}, {"member": "12.0 for each 100 of all its sites", "r²SCAN": 45.6, "PBEsol": 44.9, "LDA": 44.4}], "agreement": {"margin": 2.0, "all methods": {"on_each_member's_sign": {"agree": 2, "disagree": 0}, "on_each_pair's_order": {"agree": 1, "disagree": 0}}, "PBEsol against r²SCAN": {"on_each_member's_sign": {"agree": 2, "disagree": 0}, "on_each_pair's_order": {"agree": 1, "disagree": 0}, "mean_difference": -0.25, "mean_absolute_difference_as_percent_of_the_mean_size": 1.5, "mean_absolute_difference_in_changes_between_members_as_percent_of_their_mean_size": 3.0}, "LDA against r²SCAN": {"on_each_member's_sign": {"agree": 2, "disagree": 0}, "on_each_pair's_order": {"agree": 1, "disagree": 0}, "mean_difference": -0.45, "mean_absolute_difference_as_percent_of_the_mean_size": 2.5, "mean_absolute_difference_in_changes_between_members_as_percent_of_their_mean_size": 5.0}}}]}